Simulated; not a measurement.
{"formula": "CuIn3P2Te2", "space_group": "P-4m2", "property": "a calculation that gave no result", "of": {"calculation": "the electrons' response", "settings": {"functional": "hse06"}}, "method": {"name": "the electrons' response in HSE06, for the crystal as relaxed in r²SCAN+rVV10", "program": "dft"}, "notes": ["The remaining notes are on the crystal's structure and ground state.", "The ground state's two gaps alone don't show whether spin–orbit coupling has inverted the bands.", "r²SCAN+rVV10 puts Cu's and Ag's filled d levels too high, so such a compound's gap is typically 0.6 to 1.1 eV too narrow, and can close.", "With spin–orbit coupling a gap in r²SCAN+rVV10 is usually too narrow, unless the bands are inverted, so it needn't be nearer the real one than the gap without."], "structure": {"cell": {"a": 4.262, "c": 12.137}, "sites": [["Cu", "1a", 0, 0, 0], ["In", "1d", 0, 0, 0.5], ["In", "2f", 0.5, 0.5, 0.2639], ["P", "2g", 0, 0.5, 0.3817], ["Te", "2g", 0, 0.5, 0.8845]], "relaxed_in": "r²SCAN+rVV10", "starting_structure": "a calculated one, made by putting other elements into a structure from the Materials Project or the Crystallography Open Database and relaxing it with the learned potential PET-OMat"}, "ground_state": {"method": "r²SCAN+rVV10", "program": "dft", "energy_above_hull_meV_per_atom": 12, "magnetic_order": "none"}, "notes_on_the_results": {"notes": ["The electrons, or their response, did not reach self-consistency."]}, "run_times": {"this_calculation": ["HSE06 single point (8 atoms, 36 k-points): 15 s on 16 vCPUs (AMD EPYC).", "HSE06 DFPT permittivity and Born charges with their ground state, with its SCF unconverged, 2 runs (8 atoms, 36 k-points): 15 to 16 s each on 16 vCPUs (AMD EPYC).", "Together these used 12 vCPU-minutes."]}}